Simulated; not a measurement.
{"formula": "Sr2CdAs2", "space_group": "Cmc2_1", "property": "piezoelectric response", "method": {"name": "r²SCAN+rVV10, from the Berry phases and stresses of strained cells, the Born charges and the vibrations at Γ, at 0 K, with the response to a field in r²SCAN", "program": "dft", "known_error": "In our tests of r²SCAN on three crystals like wurtzite, d₃₃ was 2 to 20% from the measured one, and a soft crystal's coefficients, or those whose electrons' and atoms' parts largely cancel, can be much further off."}, "notes": ["The coefficients are the independent ones of one domain, in Voigt's notation, with x along a and y in the plane of a and b. e is for a held strain, and d for a free crystal. Both change sign in the inverted crystal."], "caution": "The crystal's structure or ground state is in some doubt; see the notes after the results.", "structure": {"cell": {"a": 4.446, "b": 16.887, "c": 7.595}, "sites": [["Sr", "4a", 0, 0.0344, 0], ["Sr", "4a", 0, 0.203, 0.3416], ["Cd", "4a", 0, 0.4044, 0.1565], ["As", "4a", 0, 0.1752, 0.7485], ["As", "4a", 0, 0.437, 0.7938]], "relaxed_in": "r²SCAN+rVV10", "starting_structure": "a measured one from the Crystallography Open Database"}, "values": {"largest_longitudinal_e_C_per_m2": 0.59, "largest_longitudinal_d_pC_per_N": 18.2, "largest_shear_d_pC_per_N": 26.8, "size_of_hydrostatic_d_pC_per_N": 4.2, "largest_longitudinal_g_mV_m_per_N": 118, "largest_thickness_coupling_k2_percent": 4.3, "largest_shear_thickness_coupling_k2_percent": 8.7, "largest_clamped_film_e31f_C_per_m2": 0.8, "largest_harvesting_figure_GPa": 4.5, "e_C_per_m2": {"e15": -0.02, "e24": -0.3, "e31": 0.02, "e32": -0.48, "e33": 0.59}, "d_pC_per_N": {"d15": -0.6, "d24": -12.3, "d31": -0.8, "d32": -13.2, "d33": 18.2}, "elastic_constants_GPa": {"C11": 103, "C12": 31.0, "C13": 28.1, "C22": 77.0, "C23": 31.0, "C33": 56.2, "C44": 24.3, "C55": 34.8, "C66": 36.1}}, "ground_state": {"method": "r²SCAN+rVV10", "program": "dft", "energy_above_hull_meV_per_atom": 0, "magnetic_order": "none"}, "notes_on_the_results": {"notes": ["The longitudinal e is largest in size along c, at +0.59 C/m². Of that, +0.17 comes from the electrons with the atoms held, and +0.42 from the atoms' shifts, to which the vibration at 146 cm⁻¹ (56% As and 40% Sr, by kinetic energy) gives +0.50.", "A plate's most nearly longitudinal thickness vibration has a coupling k² of up to 4.3%, with the plate's normal along c. Along it, the static permittivity with the cell held is 15.5, and the stiffness against stretching is 56 GPa. A shear thickness vibration's k² is up to 8.7%, with the normal along (x, y, z) = (0.00, 0.51, 0.86). Its motion is along (x, y, z) = (0.00, 0.78, −0.63), with an e of 0.49 C/m² in size and a stiffness at zero field of 18.2 GPa. The static permittivity along that normal is 15.7.", "In a film that its substrate holds in the plane, the transverse coefficient e₃₁,f, which is the charge on its faces for a stretch in the plane, is up to 0.80 C/m² in size, with the film's normal along c. With that normal, e₃₁,f is −0.80 C/m² for a stretch along (x, y, z) = (0.00, 1.00, 0.00), against −0.27 for one across that. Of the −0.80, −0.11 comes from the electrons with the atoms held, and −0.69 from the atoms' shifts, to which the vibration at 146 cm⁻¹ (56% As and 40% Sr, by kinetic energy) gives −0.57. The harvesting figure e₃₁,f²/ε is up to 4.5 GPa, with the normal along c, where the film's relative permittivity is 16.2.", "In size, the largest longitudinal d is 18.2 pC/N, along c. The largest voltage coefficient g of a plate with electrodes on its faces, which is d over the free crystal's permittivity, both along its normal, is 118 mV m/N, along c. The largest shear coefficient of any cut is 26.8 pC/N in size, with the field along (x, y, z) = (0.00, 0.53, 0.85), and the shear in a plane that contains the field. The hydrostatic coefficient, which is the polarisation that an equal pressure on all sides gives, is 4.2 pC/N in size. For a field along the polar axis, in whichever sense gives the larger result, the least of the three principal strain coefficients is −13.2 pC/N.", "The remaining notes are on the crystal's structure and ground state.", "At its size, the gap in r²SCAN+rVV10 is typically 20 to 40% too narrow, by our tests, and can be under half the real one."]}, "run_times": {"this_property": ["r²SCAN+rVV10 finite-difference Γ-point phonons with their ground state (10 atoms, 80 k-points): 89 s on 16 vCPUs (AMD EPYC).", "r²SCAN DFPT permittivity and Born charges with their ground state (10 atoms, 80 k-points, 640-point k-mesh for the density and further k-points of its own for the field's response): 2.4 min on 16 vCPUs (AMD EPYC).", "r²SCAN+rVV10 single point with Berry-phase polarisation, 7 runs (10 atoms, 600 k-points): 28 to 49 s each on 16 vCPUs (AMD EPYC), summing to 4.5 min.", "Together these used 2.2 vCPU-hours."]}}